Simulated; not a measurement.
{"formula": "C4H5N3O5", "space_group": "P-1", "property": "band gap", "method": {"name": "HSE06, without phonons or spin–orbit coupling, but for the values that name the coupling", "program": "dft", "known_error": ""}, "notes": ["Coordinates of k are in the reciprocal axes of the conventional cell."], "values": {"band_gap_eV": 3.61, "gap_type": "indirect", "valence_top_at": "Γ", "conduction_bottom_at": "zone-boundary point k = (0.5, −0.5, 0.5)", "least_direct_gap_eV": 3.67, "least_direct_gap_at": "zone-boundary point k = (0.5, −0.5, 0)", "band_gap_with_spin_orbit_eV": 3.61}, "structure": {"cell": {"a": 6.172, "b": 6.803, "c": 8.018, "alpha": 100, "beta": 89.7, "gamma": 109.78}, "sites": [["C", "2i", 0.0677, 0.1611, 0.3557], ["C", "2i", 0.1566, 0.0649, 0.8384], ["C", "2i", 0.2534, 0.9081, 0.7951], ["C", "2i", 0.2541, 0.2687, 0.4893], ["H", "2i", 0.1288, 0.627, 0.6146], ["H", "2i", 0.1961, 0.7909, 0.2722], ["H", "2i", 0.2482, 0.5895, 0.1827], ["H", "2i", 0.406, 0.8879, 0.8423], ["H", "2i", 0.5251, 0.2355, 0.5888], ["O", "2i", 0.1284, 0.3684, 0.9914], ["O", "2i", 0.2645, 0.4329, 0.5849], ["O", "2i", 0.2669, 0.6864, 0.2906], ["O", "2i", 0.3952, 0.1637, 0.4941], ["O", "2i", 0.429, 0.2846, 0.0402], ["N", "2i", 0.0416, 0.9784, 0.2545], ["N", "2i", 0.1075, 0.7665, 0.6722], ["N", "2i", 0.244, 0.2511, 0.9639]], "relaxed_in": "r²SCAN+rVV10", "starting_structure": "a measured one from the Crystallography Open Database"}, "ground_state": {"method": "r²SCAN+rVV10", "program": "dft", "energy_above_hull_meV_per_atom": 313, "band_gap_eV": 2.77, "magnetic_order": "none"}, "notes_on_the_results": {"notes": ["Spin–orbit coupling doesn't change the gap in r²SCAN on this structure, and so is taken not to change HSE06's.", "The remaining notes are on the crystal's structure and ground state.", "Its volume ends 7% smaller than in the measured structure from which it began. The calculation leaves out thermal and zero-point expansion.", "Another structure of this formula, a measured one (COD 2207159) in space group Cmc2_1, made of separate C₄H₃O₄N₃ and H₂O groups whose atoms are bonded differently, lies 106 meV per atom below the crystal."]}, "run_times": {"this_property": ["HSE06 single point with band energies (34 atoms, 36 k-points, bands at 6 k-points): 51 s on 16 vCPUs (Intel Xeon).", "r²SCAN single point, 2 runs (34 atoms): 6 s (36 k-points) and 18 s (120 k-points) on 16 vCPUs (Intel Xeon).", "r²SCAN single point with band energies, 2 runs (34 atoms, 36 k-points): 9 s (bands at 37 k-points) and 17 s (bands at 125 k-points) on 16 vCPUs (Intel Xeon).", "r²SCAN+SOC single point with band energies (34 atoms, 36 k-points, with a search for the band edges over many further k-points): 17 s on 16 vCPUs (Intel Xeon).", "Together these used 31 vCPU-minutes.", "Of these, the runs added for a study of the band edges with spin–orbit coupling (methods run: r²SCAN, r²SCAN+SOC) used 18 vCPU-minutes.", "A calculation may also rest on runs that weren't added for it."]}}